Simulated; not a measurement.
{"formula": "TaMoN", "space_group": "P4/nmm", "property": "electric field gradients and quadrupole couplings", "method": {"name": "r²SCAN", "program": "dft", "known_error": "In our tests on 74 crystals, 83 quadrupole couplings of various elements lay typically 10% from the measured ones, and within 25% four times in five, though small ones can be far off."}, "notes": ["The gradients are for atoms at rest. Vzz is the tensor's principal value of largest size. A coupling is the size of eQVzz/h, for the isotope's tabulated quadrupole moment Q (Stone, IAEA, INDC(NDS)-0833, 2021).", "Spin–orbit coupling is left out, which can move the gradients at and beside Ta. In our tests it moved some heavy elements' by next to nothing, and Bi's in Bi₂Se₃ by over half."], "caution": "Some of these results are doubtful; see the notes after them.", "values": {"sites": {"Ta": {"Vzz_1e21_V_per_m2": 4.03, "asymmetry": 0.0, "isotope": "181Ta", "quadrupole_coupling_size_MHz": 309, "highest_NQR_line_MHz": 66.2}, "Mo": {"Vzz_1e21_V_per_m2": 5.26, "asymmetry": 0.0, "isotope": "95Mo", "quadrupole_coupling_size_MHz": 2.8, "highest_NQR_line_MHz": 0.84}, "N": {"Vzz_1e21_V_per_m2": 0.9, "asymmetry": 0.0, "Vzz_axis": "along c (along its bonds to Mo and Ta)", "isotope": "14N", "quadrupole_coupling_size_MHz": 0.443, "highest_NQR_line_MHz": 0.333}}}, "structure": {"origin_choice": 2, "cell": {"a": 3.077, "c": 7.814}, "sites": [["Ta", "2c", 0.25, 0.25, 0.1664], ["Mo", "2c", 0.25, 0.25, 0.597], ["N", "2c", 0.25, 0.25, 0.8768]], "relaxed_in": "r²SCAN", "starting_structure": "a measured one from the Crystallography Open Database"}, "ground_state": {"method": "r²SCAN", "program": "dft", "energy_above_hull_meV_per_atom": 19, "magnetic_order": "none"}, "notes_on_the_results": {"notes": ["By Löwdin's projections, N's p orbital along the axis of Vzz holds 1.40 electrons, and the two across it 1.43 each on average. These counts move charge from anions to cations, so they compare only between sites with like neighbours, and to about 0.03 electron. So small an imbalance says little about the gradient.", "At Ta and Mo, a coarser mesh of k-points may change the gradient by up to a quarter, or by 0.04 × 10²¹ V/m² where it is small."]}, "run_times": {"this_property": ["r²SCAN single point with electric field gradients (6 atoms, 5,054 k-points): 5 s on 16 vCPUs (AMD EPYC).", "r²SCAN single point with electric field gradients (6 atoms, 2,560 k-points): 10 s on 4 vCPUs (AMD EPYC).", "r²SCAN single point (6 atoms, 1,152 k-points): 15 s on 4 vCPUs (AMD EPYC).", "Together these used 3.0 vCPU-minutes."]}}